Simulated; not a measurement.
{"formula": "Ni7Au", "space_group": "Fm-3m", "property": "magnetic moments under pressure", "method": {"name": "r²SCAN, from cells of slightly less and more volume with the shape and atoms relaxed, at 0 K", "program": "dft", "known_error": "In our tests of r²SCAN on three strongly magnetic metals, the net moment's fall with pressure was within 12% of the measured one in two of them, but three times too small in YFe₂, and in 29 crystals whose d ln m/d ln V was 1 or more, another meta-GGA found no magnetic order in half, and typically differed by a factor of two in the rest."}, "notes": ["The values leave out spin–orbit coupling.", "The remaining notes are on the crystal's structure and ground state.", "r²SCAN can give a metal moments that are too large, or that the real one lacks, and can choose the wrong order."], "caution": "Some of these results are doubtful; see the notes after them.", "structure": {"cell": {"a": 7.161}, "sites": [["Ni", "4a", 0, 0, 0], ["Ni", "24d", 0, 0.25, 0.25], ["Au", "4b", 0.5, 0.5, 0.5]], "relaxed_in": "r²SCAN", "starting_structure": "a calculated one from the Alexandria database"}, "values": {"log_moment_slope_with_log_volume": 1.32, "hydrostatic_bulk_modulus_GPa": 193}, "ground_state": {"method": "r²SCAN", "program": "dft", "energy_above_hull_meV_per_atom": 99, "magnetic_order": "ferromagnetic"}, "notes_on_the_results": {"notes": ["With 2% less and more volume (steps of 0.02 in ln V), and the shape and atoms relaxed, in the same magnetic order, the pressure changes by +4.09 and −3.62 GPa, which is a bulk modulus of 193 GPa.", "The integral of the spin density's size, which is 0.79 μB per atom, changes by −2.31% when squeezed and by +2.98% when stretched, so d ln m/d ln V is 1.32. The net moment changes by −0.106 and +0.153 μB per formula unit.", "Its elastic constants didn't settle whether the structure is mechanically stable, and these results are for it with its symmetry kept."]}, "run_times": {"this_property": ["r²SCAN relaxation in a fixed cell, 3 runs (8 atoms, 1,024 k-points, spin-polarised, 1 step): 13 to 16 s each on 16 vCPUs (Intel Xeon), summing to 43 s."]}}